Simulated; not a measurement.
{"material": "amorphous SiO₂/largely crystalline HfO₂ with an oxide layer of 50% In and 50% Th", "family": "dipole layers between amorphous silica and largely crystalline hafnia", "design": {"dopant": "Th", "codopant": "In", "share": 50}, "added_cations_1e14_per_cm2": {"In": 3.63, "Th": 3.63}, "method": "Learned potentials made this structure. NEP89 quenched the two films, and PET-MAD relaxed them, and then, with every mass set to 25 u, melted the middle of the stack at 5000 K, held it at 3200 K for 4.5 ps, cooled it to 1400 K in 9 ps and then to 100 K, and relaxed it. r²SCAN at 500 eV (PAW, Γ point, dipole correction) then relaxed it for up to 12 steps, towards 0.12 eV/Å. Atoms tagged 0 stayed where the potentials put them, and those tagged 2 moved as one body. The undoped stacks' and crystalline oxides' values were calculated beforehand in the DFT code, with the same PAW files. A threshold shift is the vacuum step of a blank, which is the same stack with a layer of HfO₂, less this stack's.", "check_against_measurements": "This method missed its check: for six elements, differences between mean shifts were 0.32 V off, where 0.25 was allowed and predicting no change gives 0.44. That supports a large change's direction, and not its size. The other quantities are unchecked. No measured shift was compared for In. No measured shift was compared for Th.", "limits": "There is no silicon channel, gate metal or fixed charge, and the layer was put at the interface by hand. The potentials have no explicit long-range electrostatics. PET-MAD's energies favour large dipoles more than r²SCAN's do, so it probably exaggerates differences between layers. The slab's free faces can set its gap. The melt's height is fixed by an assumed volume for each oxide, which the added thickness mostly repeats.", "note": "This is one small glass. Its step scatters from glass to glass by 0.6 to 1.2 V, depending on the layer, so only the mean of many is a prediction. A state's shares are as the DFT code divides it among the atoms, and another division would give other shares.", "zero_of_the_shifts": "The blank only adds HfO₂ to HfO₂, which should shift nothing, yet its vacuum step lies 0.26 ± 0.05 V from that of the stack with no layer, for an unknown cause. So the zero of these shifts is unsure by about that much, and those from the blank were mostly more negative than the measured ones. This layer's mean shift is negative from the blank and positive from the stack with no layer, so the calculation doesn't show which way it moves a threshold.", "threshold_shift_of_all_cells_V": {"mean": -0.2, "standard_error": 0.065, "cells": 126, "mean_from_the_stack_with_no_layer": 0.063}, "r2SCAN": {"vacuum_step_hafnia_less_silica_eV": -1.267, "slab_gap_eV": 3.169, "highest_filled_state_shares": {"O": 0.93, "Si": 0.03, "Hf": 0.0, "In": 0.0, "Th": 0.03}, "lowest_empty_state_shares": {"O": 0.57, "Si": 0.05, "Hf": 0.05, "In": 0.3, "Th": 0.03}, "threshold_shift_V": 0.26, "largest_force_left_eV_per_angstrom": 0.037, "dopants": {"In": {"effective_coordination_number": 4.15, "oxygen_bond_angstrom": 2.095, "share_of_its_oxygens_on_Si": 0.44, "share_of_its_oxygens_on_Hf": 0.44}, "Th": {"effective_coordination_number": 5.39, "oxygen_bond_angstrom": 2.342, "share_of_its_oxygens_on_Si": 0.16, "share_of_its_oxygens_on_Hf": 0.63}}, "Si_O_Si_bridges": 44, "oxygens_on_one_Si": 9, "O_O_bonds": 0}, "structure_from_the_learned_potentials": {"cell_angstrom": [10.5, 10.5, 29.0], "elements": "O Si O Si O O O O O O Si O Si O O O O Si O Si O O O Si O O Si O O O O Si Si Si O O Si O Si O O O O O O O Si Si Si O Si O Si Si O Si O O O O Si O Si Si O O O O O O Si O O Hf O O Hf Hf Hf Hf O Hf O O Hf O Hf Hf Hf Hf O Hf O O O Hf O O Hf Hf O O O O O O O O O O O Hf Hf O O O O O Hf O Hf Hf O Hf Hf O O O Hf O O O O O O O Hf O O O O O O O In O O In O O O Th Th O In O O Th In Th O O O O O O", "tags": "0111001110100100101001000110011000001110001100011101000001111011111110112112122221121222211112211221122221221212112122212112111222211211111212111111111111111111111111", "positions_angstrom": [[3.092, 1.121, 7.408], [10.008, 8.441, 11.357], [5.401, 5.903, 9.57], [7.011, 8.934, 11.014], [2.183, 6.984, 5.616], [3.866, 6.94, 7.657], [1.681, 2.406, 9.185], [10.033, 8.156, 9.76], [3.263, 0.277, 11.729], [9.058, 6.115, 8.325], [1.77, 0.053, 11.116], [5.565, 9.463, 7.249], [1.804, 0.98, 8.373], [1.172, 3.893, 11.497], [3.583, 2.873, 5.593], [0.832, 9.074, 6.255], [9.736, 3.165, 9.991], [8.568, 6.41, 6.815], [1.925, 10.331, 9.509], [7.041, 9.083, 7.811], [3.903, 4.361, 7.89], [10.0, 7.112, 12.238], [1.005, 6.893, 7.928], [4.42, 4.039, 6.376], [9.868, 6.897, 5.926], [6.805, 7.372, 11.4], [10.047, 10.258, 15.127], [9.535, 0.22, 5.247], [8.294, 2.97, 7.876], [3.563, 4.134, 12.21], [5.921, 9.948, 11.675], [8.001, 0.454, 5.779], [0.483, 0.132, 5.981], [3.167, 1.306, 5.802], [6.786, 10.088, 5.042], [8.024, 4.979, 6.192], [3.15, 5.551, 11.603], [6.311, 4.766, 11.868], [6.52, 3.168, 11.553], [7.524, 7.674, 7.057], [7.779, 2.079, 5.601], [0.487, 0.898, 7.428], [7.014, 9.001, 9.41], [10.143, 4.722, 13.12], [7.997, 10.326, 7.309], [5.934, 3.531, 6.583], [3.774, 6.914, 6.012], [8.351, 2.524, 9.424], [4.827, 0.572, 12.257], [0.81, 9.379, 11.721], [7.532, 3.424, 6.525], [4.377, 6.6, 11.869], [3.947, 5.738, 8.763], [5.308, 9.598, 5.652], [4.627, 8.132, 5.301], [0.841, 7.464, 6.404], [4.285, 0.281, 5.235], [8.405, 1.033, 10.076], [8.562, 9.297, 11.629], [0.746, 1.37, 11.338], [0.74, 2.817, 10.429], [4.343, 5.45, 5.548], [10.357, 6.701, 9.08], [5.759, 6.147, 11.156], [7.005, 3.203, 10.019], [1.835, 6.082, 12.444], [5.37, 2.026, 11.722], [2.873, 5.674, 9.971], [8.872, 9.224, 15.364], [1.712, 0.873, 5.17], [0.315, 5.626, 11.928], [2.123, 2.546, 17.843], [3.732, 3.178, 21.952], [1.835, 0.848, 16.717], [5.501, 6.403, 17.297], [8.933, 8.424, 23.906], [5.429, 0.678, 15.744], [10.23, 3.173, 23.535], [2.318, 8.426, 22.434], [4.982, 3.174, 23.536], [6.453, 10.174, 22.144], [5.766, 2.423, 18.66], [5.808, 9.182, 15.816], [8.982, 6.672, 21.949], [6.857, 9.956, 19.215], [8.932, 1.426, 23.906], [10.229, 6.673, 23.534], [10.231, 10.172, 23.535], [7.567, 1.423, 22.431], [10.158, 4.968, 16.855], [1.382, 10.274, 18.582], [1.422, 2.961, 19.634], [2.455, 1.357, 20.356], [8.982, 10.172, 21.949], [3.684, 8.426, 23.91], [3.364, 10.189, 19.499], [7.661, 3.067, 18.087], [3.683, 4.93, 23.91], [2.317, 4.926, 22.435], [1.584, 6.769, 19.65], [7.478, 8.194, 18.157], [0.874, 4.924, 23.957], [3.683, 1.427, 23.909], [8.933, 4.925, 23.907], [1.204, 6.675, 22.146], [8.601, 5.975, 17.783], [8.983, 3.174, 21.948], [6.126, 8.423, 23.954], [10.307, 1.774, 20.077], [6.455, 3.173, 22.146], [9.929, 0.622, 13.776], [4.981, 10.173, 23.536], [8.315, 1.864, 16.562], [7.115, 1.544, 15.11], [6.125, 1.423, 23.957], [7.793, 5.08, 20.249], [1.204, 3.174, 22.147], [1.204, 10.176, 22.146], [7.568, 4.923, 22.431], [7.433, 1.612, 20.233], [2.316, 1.425, 22.435], [8.616, 7.01, 19.48], [9.068, 3.589, 15.756], [7.567, 8.424, 22.431], [10.441, 10.163, 19.982], [1.887, 4.858, 20.297], [3.892, 4.236, 14.894], [3.732, 10.175, 21.951], [4.98, 6.673, 23.535], [6.453, 6.673, 22.144], [3.733, 6.676, 21.95], [4.94, 8.77, 19.038], [1.025, 9.579, 15.497], [0.875, 8.424, 23.958], [3.578, 10.348, 17.202], [10.317, 7.994, 19.889], [8.709, 3.172, 19.837], [4.891, 2.401, 16.898], [10.269, 3.915, 18.713], [0.875, 1.423, 23.959], [3.358, 6.536, 18.782], [6.125, 4.922, 23.957], [5.085, 0.763, 19.553], [7.282, 8.253, 20.44], [4.369, 8.263, 16.954], [0.161, 5.713, 10.287], [3.051, 7.056, 15.986], [8.289, 4.378, 13.894], [4.776, 0.58, 13.856], [0.843, 6.477, 17.862], [7.797, 2.766, 12.548], [2.091, 3.583, 13.844], [3.632, 4.77, 16.859], [6.784, 0.657, 17.53], [1.104, 7.514, 15.883], [2.392, 8.544, 20.336], [1.438, 4.599, 15.907], [7.599, 7.408, 15.992], [9.022, 1.011, 12.036], [5.358, 6.423, 19.572], [8.858, 10.219, 18.987], [4.965, 4.221, 19.051], [2.224, 1.717, 15.032], [9.878, 6.532, 15.547], [7.168, 5.817, 14.637], [10.116, 0.915, 16.37]]}, "structure_after_r2SCAN": {"cell_angstrom": [10.5, 10.5, 29.0], "elements": "O Si O Si O O O O O O Si O Si O O O O Si O Si O O O Si O O Si O O O O Si Si Si O O Si O Si O O O O O O O Si Si Si O Si O Si Si O Si O O O O Si O Si Si O O O O O O Si O O Hf O O Hf Hf Hf Hf O Hf O O Hf O Hf Hf Hf Hf O Hf O O O Hf O O Hf Hf O O O O O O O O O O O Hf Hf O O O O O Hf O Hf Hf O Hf Hf O O O Hf O O O O O O O Hf O O O O O O O In O O In O O O Th Th O In O O Th In Th O O O O O O", "tags": "0111001110100100101001000110011000001110001100011101000001111011111110112112122221121222211112211221122221221212112122212112111222211211111212111111111111111111111111", "positions_angstrom": [[3.092, 1.121, 7.408], [9.979, 8.456, 11.334], [5.385, 5.902, 9.575], [6.99, 8.932, 11.004], [2.183, 6.984, 5.616], [3.866, 6.94, 7.657], [1.673, 2.408, 9.171], [10.011, 8.17, 9.738], [3.244, 0.256, 11.671], [9.058, 6.115, 8.325], [1.744, 0.042, 11.09], [5.565, 9.463, 7.249], [1.804, 0.98, 8.373], [1.14, 3.897, 11.464], [3.583, 2.873, 5.593], [0.832, 9.074, 6.255], [9.712, 3.14, 9.997], [8.568, 6.41, 6.815], [1.903, 10.314, 9.484], [7.041, 9.083, 7.811], [3.903, 4.361, 7.89], [9.977, 7.127, 12.213], [1.005, 6.893, 7.928], [4.42, 4.039, 6.376], [9.868, 6.897, 5.926], [6.78, 7.373, 11.391], [9.955, 10.339, 15.054], [9.535, 0.22, 5.247], [8.294, 2.97, 7.876], [3.535, 4.143, 12.117], [5.902, 9.949, 11.656], [8.001, 0.454, 5.779], [0.483, 0.132, 5.981], [3.167, 1.306, 5.802], [6.786, 10.088, 5.042], [8.024, 4.979, 6.192], [3.117, 5.574, 11.564], [6.272, 4.773, 11.856], [6.46, 3.178, 11.506], [7.524, 7.674, 7.057], [7.779, 2.079, 5.601], [0.487, 0.898, 7.428], [7.0, 8.989, 9.402], [10.053, 4.717, 13.04], [7.997, 10.326, 7.309], [5.934, 3.531, 6.583], [3.774, 6.914, 6.012], [8.319, 2.531, 9.418], [4.795, 0.579, 12.191], [0.787, 9.375, 11.701], [7.532, 3.424, 6.525], [4.341, 6.622, 11.858], [3.947, 5.738, 8.763], [5.308, 9.598, 5.652], [4.627, 8.132, 5.301], [0.841, 7.464, 6.404], [4.285, 0.281, 5.235], [8.34, 1.035, 10.047], [8.534, 9.296, 11.611], [0.745, 1.366, 11.311], [0.724, 2.804, 10.414], [4.343, 5.45, 5.548], [10.35, 6.716, 9.069], [5.725, 6.159, 11.159], [6.977, 3.24, 9.983], [1.798, 6.081, 12.415], [5.321, 2.023, 11.621], [2.844, 5.716, 9.94], [8.731, 9.355, 15.249], [1.712, 0.873, 5.17], [0.268, 5.637, 11.9], [1.982, 2.683, 17.721], [3.629, 3.34, 21.804], [1.71, 0.957, 16.64], [5.408, 6.549, 17.192], [8.83, 8.586, 23.758], [5.296, 0.79, 15.678], [10.126, 3.335, 23.386], [2.215, 8.587, 22.285], [4.878, 3.335, 23.388], [6.35, 10.335, 21.996], [5.649, 2.576, 18.569], [5.692, 9.296, 15.748], [8.879, 6.834, 21.8], [6.745, 10.118, 19.109], [8.829, 1.588, 23.758], [10.126, 6.834, 23.386], [10.128, 10.334, 23.387], [7.463, 1.585, 22.282], [10.057, 5.089, 16.699], [1.273, 10.418, 18.488], [1.303, 3.123, 19.502], [2.341, 1.521, 20.22], [8.878, 10.334, 21.801], [3.58, 8.588, 23.761], [3.259, 10.339, 19.395], [7.546, 3.191, 17.954], [3.58, 5.092, 23.762], [2.214, 5.088, 22.286], [1.483, 6.932, 19.484], [7.432, 8.368, 18.003], [0.771, 5.086, 23.808], [3.58, 1.588, 23.761], [8.83, 5.087, 23.759], [1.101, 6.837, 21.997], [8.496, 6.113, 17.611], [8.88, 3.336, 21.8], [6.023, 8.584, 23.806], [10.189, 1.945, 19.943], [6.352, 3.335, 21.997], [9.902, 0.709, 13.7], [4.878, 10.334, 23.387], [8.202, 1.943, 16.465], [6.984, 1.661, 15.034], [6.022, 1.585, 23.809], [7.68, 5.246, 20.102], [1.101, 3.336, 21.999], [1.101, 10.337, 21.998], [7.464, 5.085, 22.283], [7.318, 1.769, 20.106], [2.213, 1.587, 22.286], [8.535, 7.185, 19.288], [8.984, 3.659, 15.665], [7.463, 8.586, 22.283], [10.312, 10.332, 19.859], [1.795, 5.028, 20.142], [3.826, 4.27, 14.789], [3.629, 10.337, 21.802], [4.877, 6.835, 23.386], [6.35, 6.835, 21.996], [3.63, 6.838, 21.802], [4.866, 8.92, 18.945], [0.913, 9.646, 15.426], [0.772, 8.586, 23.81], [3.474, 10.472, 17.121], [10.215, 8.172, 19.735], [8.599, 3.342, 19.683], [4.759, 2.532, 16.829], [10.16, 4.092, 18.589], [0.772, 1.585, 23.81], [3.247, 6.75, 18.604], [6.022, 5.084, 23.808], [4.97, 0.921, 19.464], [7.192, 8.387, 20.291], [4.229, 8.378, 16.862], [0.141, 5.718, 10.267], [2.975, 7.159, 15.811], [8.184, 4.44, 13.811], [4.716, 0.632, 13.778], [0.712, 6.635, 17.715], [7.721, 2.777, 12.505], [2.046, 3.602, 13.762], [3.573, 4.895, 16.727], [6.644, 0.792, 17.438], [1.021, 7.567, 15.681], [2.3, 8.687, 20.203], [1.36, 4.71, 15.78], [7.472, 7.515, 15.868], [8.941, 1.045, 11.999], [5.251, 6.588, 19.479], [8.746, 10.411, 18.848], [4.855, 4.39, 18.93], [2.209, 1.73, 14.95], [9.76, 6.623, 15.374], [7.056, 5.884, 14.538], [10.022, 1.011, 16.278]]}, "run_times": ["melt and quench of 2 cells with the learned potential PET-MAD, 64 runs (166 atoms): 2,127 to 7,478 s each on 4 vCPUs (AMD EPYC, Intel Xeon).", "r²SCAN relaxation, 128 runs (166 atoms): 109 to 1,569 s each on 16 vCPUs (AMD EPYC, Intel Xeon).", "HSE06 single point, 4 runs (166 atoms): 486 to 1,029 s each on 16 vCPUs (AMD EPYC, Intel Xeon)."]}